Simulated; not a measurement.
{"formula": "MgZrN2", "space_group": "I4_1/amd", "property": "point defect", "of": {"defect": "Zr vacancy"}, "method": {"name": "r²SCAN supercell at one k-point, searched from several starting structures in PBEsol, corrected for its size, and set against HSE06's band edges", "program": "VASP 6.6.1, with our DFT code for the band edges and the permittivity, and pydefect 0.10.1 for the correction", "known_error": "This sort of defect wasn't checked systematically, but donors' levels deeper than 0.1 eV were 0.4 eV from measured ones on average, and anion vacancies' 0.6 eV; formation energies were 0.5 eV off for Schottky and Frenkel pairs, nearly all in halides, and a like calculation of neutral oxygen vacancies was 0.8 eV off."}, "notes": ["Charges from +2 to −4 were calculated, in a supercell of 80 atoms whose images lie 10.0 Å apart. There, at one mean-value k-point, away from Γ, VASP relaxed 35 defect structures with PBEsol, and then, with r²SCAN, the best at each charge that the defect held. A relaxation stops, often at its first step in the second functional, once it is predicted to gain under 4 meV more in the first or 8 meV in the second, and that gain is counted. One that runs out of steps may have up to 50 meV left. The size correction (after Kumagai and Oba) uses a static permittivity of 42 to 56 by axis.", "At a charge of −2 or above, the vacancy's holes can bond the anions around it in many ways. So further starting structures brought those anions together, or moved one towards the empty site. The most promising new structures, if any, were also relaxed in r²SCAN, and count where it finds them clearly lower. A still lower one isn't ruled out.", "N₂ is taken as no richer than at 1000 K and 1 bar, and all else is at 0 K."], "caution": "Some of these results are doubtful; see the notes after them.", "structure": {"origin_choice": 2, "cell": {"a": 4.457, "c": 9.209}, "sites": [["Mg", "4a", 0, 0.75, 0.125], ["Zr", "4b", 0, 0.25, 0.375], ["N", "8e", 0, 0.25, 0.1347]], "relaxed_in": "r²SCAN", "starting_structure": "a calculated one from the Materials Project"}, "values": {"host_band_gap_eV": 1.6, "stable_charges": null, "transition_levels": [{"charges": "-2/-4", "above_valence_band_eV": null, "below_conduction_band_eV": null}], "formation_energy_with_fermi_level_at_valence_band_top_eV": {"+2": 5.23, "-2": null, "-4": 10.37}, "formation_energy_with_fermi_level_in_mid_gap_eV": null, "growth_for_these_energies": {"favours_the_defect": "most", "chemical_potentials_from_elements_at_0_K_eV": {"Zr": -3.53}, "in_equilibrium_with": ["N₂ gas at 1000 K and 1 bar", "solid Mg₃N₂ from the Materials Project"]}, "opposite_growth": {"chemical_potentials_from_elements_at_0_K_eV": {"Zr": -1.63}, "in_equilibrium_with": ["elemental Mg", "solid MgZr₃N₄ from our own calculations"], "adds_to_formation_energy_eV": 1.9}}, "ground_state": {"method": "r²SCAN", "program": "our DFT code", "energy_above_hull_meV_per_atom": 0, "magnetic_order": "none"}, "notes_on_the_results": {"notes": ["Aligned by the mean electrostatic potential, HSE06's valence-band top lies 0.53 eV below r²SCAN's, and its conduction-band bottom 0.07 eV above r²SCAN's, whose gap is 1.00 eV with the supercell's settings. Unless it is said below, a deep level stays put while those edges move, so its depth changes by that edge's shift.", "The level (−2/−4) isn't given: a further hole may well be held like the one before it, but this method can't show how deeply.", "At a charge of −4, its 6 nearest N (at first 2.22 Å away) move about 0.15 Å outwards. At a charge of +2, one N atom nearby moves 2.0 Å, and then has 2 N at 1.34 Å.", "The following capture's numbers are only for information, and aren't settled, since the energy of one of its two charges isn't. At a charge of +1 the defect can capture a hole from the valence-band top, which frees 1.16 eV. The atoms then move, by 1.4 amu^½ Å in mass-weighted distance, and give 0.62 eV to phonons, so the emission peaks at 0.54 eV. Of that relaxation, 0.17 eV is the correction for the cell's size, mostly for the ions' polarisation beyond it. The motion and its forces are only those within the cell. By the forces that set off that motion, the phonons' mean energy is 81 meV, and so the Huang–Rhys factor is 7.7. That makes the band 0.53 eV wide at half its height in the cold, and 0.55 eV at 300 K. The two states' parabolas cross 0.12 eV up, which is the classical barrier to capture without light. Any error in HSE06's gap passes into these energies. This capture is at the level (+2/+1), 1.16 eV above the valence-band top and 0.43 eV below the conduction-band bottom. That isn't among the levels above, since the state at a charge of +1 misses being stable by 0.31 eV where it comes nearest. In that state the electron traps itself. 35% of its orbital is on one N, with 32% in all on two more N nearby. The first N's 2 bonds to Mg, of 2.32 to 2.52 Å, change by between −0.03 and +0.02 Å, and its bond to Zr, of 2.44 Å, shortens by 0.07 Å.", "These further numbers aren't settled. By r²SCAN's own states, at +2, +1, 0, −1, −2 and −4, without the trapped one, (+2/−4) lies 0.74 eV below the conduction-band bottom. With a calculated band mass of 0.62 free-electron masses, a hydrogen-like model would bind the hole at a charge of −3 by roughly 0.052 eV.", "With the Fermi level at the conduction-band bottom, Mg on Zr's site and a distant vacancy of Mg together cost 1.1 eV less, so there this vacancy may turn into such a pair. A charge of −3 may be stable too, since there is only a bound on its energy. Whether a charge more positive than −2 is stable isn't known, since that turns on an energy that this method can't give.", "These numbers aren't settled, and are only for information. The charges that came out stable are +2 and −4. With the Fermi level at the valence-band top, the formation energy came out at 6.39 eV at a charge of +1, 7.78 eV at 0, 9.15 eV at −1 and 10.29 eV or less at −2. A bound isn't a run's energy, but that of the next charge with a weakly bound carrier added. Counted from the valence-band top, the runs put the level (+2/−4) at 0.86 eV. In mid-gap the formation energy came out at 6.83 eV.", "The size correction reaches 2.0 eV, so the energy at a charge of −4 is less sure. Only the nearest neighbours are listed, so longer bonds may be left out.", "The remaining notes are on the crystal's structure and ground state.", "At its size, the gap in r²SCAN is typically 20 to 40% too narrow, by our tests, and can be under half the real one."]}, "run_times": {"this_property": ["Our DFT code, r²SCAN single point (8 atoms, 5×5×5 k-mesh): 2 s on 4 vCPUs (AMD EPYC 9R45).", "Our DFT code, HSE06 single point (8 atoms, 147 k-points): 9.7 min on 16 vCPUs (Intel Xeon).", "Our DFT code, r²SCAN single point with band energies (8 atoms, 245 k-points, bands at 4 k-points): 4 s on 4 vCPUs (Intel Xeon 6975P-C).", "Our DFT code, r²SCAN DFPT Γ-point phonons, permittivity and Born charges with their ground state (8 atoms, 245 k-points, 980-point k-mesh for the density and further k-points of its own for the field's response): 32 s on 16 vCPUs (Intel Xeon).", "pydefect, finite-size charge corrections, 36 runs: 2 to 4 s each on 4 vCPUs, summing to 1.7 min.", "Its runs, timed or not, include those on the perfect crystal, and any on an element, but not those behind its hull of competing phases."]}}